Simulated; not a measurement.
{"formula": "MoTe2", "space_group": "P6_3mc", "property": "refractive index and optical absorption", "method": {"name": "r²SCAN+rVV10 by independent particles, moved to HSE06's gap, without excitons, local fields, phonons or spin–orbit coupling", "program": "dft", "known_error": "In our tests on 54 crystals with direct gaps over 1.2 eV, it missed the refractive index measured below the gap by 3% on average, while Abbe numbers were about a quarter too high, and absorption near the edge was often only half the measured."}, "notes": ["Local fields would lower the index and the absorption most for light polarised perpendicular to its layers. In our tests on four layered semiconductors, that index less the one within the layers was 0.2 to 0.6 too high, so a large birefringence may be half the real one, and a small one many times too small or of the wrong sign. If p, d or f levels of Te form a band edge, spin–orbit coupling mixes them, which can brighten a weak or forbidden transition, though not one that parity forbids, and can shrink the spread between polarisations.", "The onsets share the error of HSE06's gap. In our tests on 150 semiconductors to which it gave 1 to 4 eV, HSE06 missed the measured gap by 0.3 eV on average, and was up to about 1 eV too narrow in ionic ones.", "The remaining notes are on the crystal's structure and ground state.", "Without spin–orbit coupling, a narrow gap in r²SCAN+rVV10 of a compound of Sb, Te, Hg or Tl can be too wide as well as too narrow."], "caution": "Some of these results are doubtful; see the notes after them.", "structure": {"cell": {"a": 3.547, "c": 28.716}, "sites": [["Mo", "2b", "1/3", "2/3", 0], ["Mo", "2b", "1/3", "2/3", 0.2523], ["Te", "2a", 0, 0, 0.0624], ["Te", "2a", 0, 0, 0.4376], ["Te", "2b", "1/3", "2/3", 0.6899], ["Te", "2b", "1/3", "2/3", 0.8147]], "relaxed_in": "r²SCAN+rVV10", "starting_structure": "a calculated one from the Open Quantum Materials Database"}, "values": {"refractive_index_at_long_wavelengths": 3.84, "electronic_permittivity": 14.8, "refractive_index_at_589_nm": 4.7, "refractive_index_at_589_nm_by_polarisation": {"across c": 5.02, "along c": 4.17}, "birefringence_at_long_wavelengths": 0.829, "birefringence_at_589_nm": 0.844, "abbe_number": null, "onset_of_direct_absorption_at_1_per_μm_eV": 1.44, "onset_above_band_gap_eV": 0.15, "onset_of_direct_absorption_at_10_per_μm_eV": 1.5, "direct_absorption_at_589_nm_per_μm": 31, "efficiency_of_an_ideal_solar_cell_0.5_μm_thick_by_direct_absorption_percent": 28.5}, "measured": ["Measured on MoTe2 (2H, P63/mmc): electronic permittivity 20.3 (in the basal plane, infrared reflectivity).", "Measured on MoTe2 (2H, P63/mmc): refractive index 3.3 (at 1550 nm, along c, spectroscopic ellipsometry).", "Measured on MoTe2 (2H, P63/mmc): refractive index 4.84 (at 1550 nm, in the basal plane, spectroscopic ellipsometry).", "Measured on MoTe2 (2H, P63/mmc): refractive index 4.9 (single crystal, in the basal plane, 77 K, long-wavelength limit, n-type).", "Measured on MoTe2 (P63/mmc): size of the birefringence 1.54 (roughly, negative, for light of 1,550 nm, by spectroscopic ellipsometry, on exfoliated multilayer flakes)."], "ground_state": {"method": "r²SCAN+rVV10", "program": "dft", "energy_above_hull_meV_per_atom": 8, "magnetic_order": "none"}, "notes_on_the_results": {"notes": ["Every transition is moved up by 0.33 eV, which makes the least direct gap 1.43 eV, as in HSE06. The band gap in HSE06 is 1.29 eV, and without phonons nothing is absorbed between the two.", "The transition across r²SCAN+rVV10's least direct gap, at K, is weak: its Kane energy 2|p|²/m is 0.75 eV, as a mean over polarisations (1.1 across c and 0.00 along c). Several states lie at each end, and the Kane energy is summed over those at one end. The first transition at that point whose mean Kane energy is 1 eV or more lies 0.05 eV higher. But absorption is strong just above that gap, so the transition across the least direct gap doesn't describe the edge.", "Some polarisation reaches 1 per μm at 1.43 eV, and at 1.95 eV all of them do, a spread of 0.52 eV. By axis, it is first reached at 1.43 eV across c and 1.95 eV along c.", "Up to 8 eV, the mean ε₂, smoothed, has peaks of 14 at 2.2 eV, 17 at 3.1 eV, 17 at 4.3 eV and 15 at 5.3 eV.", "Light of 589 nm lies above the direct gap, so the index there is the real part of a complex one, which we haven't tested and which can change fast with the wavelength. The mean index doesn't rise from 656 nm to 486, where it is 4.86 and 3.78, so it has no Abbe number.", "Sunlight (AM1.5G) offers 36.1 mA/cm² above the band gap of 1.29 eV, of which a film 500 nm thick on a mirror, with no reflection at its front, absorbs 31.3 by direct transitions. With only the radiative loss of a perfect absorber with that gap, a film's efficiency would be 28.5%.", "Spin–orbit coupling, which is left out, narrows the least direct gap by 0.22 eV, and may move the onsets by as much.", "The remaining notes are on the crystal's structure and ground state.", "The crystal lies 8 meV per atom above another structure of this formula, a measured one (COD 9009147) in space group P6_3/mmc."]}, "run_times": {"this_property": ["HSE06 single point with band energies (12 atoms, 64 k-points, bands at 5 k-points): 86 s on 16 vCPUs (AMD EPYC).", "r²SCAN+rVV10 single point with independent-particle optics, 2 runs (12 atoms, 64 k-points): 34 s (1 k-point for the optics, 39 empty bands) and 8.2 min (77 empty bands) on 4 vCPUs (AMD EPYC).", "Together these used 58 vCPU-minutes."]}}